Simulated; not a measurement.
{"formula": "Hg2TeI", "space_group": "Ima2", "property": "relaxed structure and formation energy", "method": {"name": "r²SCAN+rVV10", "program": "dft"}, "notes": ["A learned potential took the relaxation's first steps, and DFT finished it. No distortion of lower symmetry was looked for, except any that an order of spins or orbitals brings, so the crystal may be unstable against one.", "The values with spin–orbit coupling rest on a further run, with no atom moved. All the others leave it out.", "The hull is built from a list of measured and predicted phases of these elements, in the same method. Most of those were relaxed by a learned potential and then loosely by DFT, which in a few left the potential's cell as it was.", "The states at the Fermi level are averaged over about 0.1 eV.", "A label such as Hg1 counts that element's sites, in the structure's order.", "Our list of phases has no other structure of this formula, so none was compared."], "values": {"formation_energy_eV_per_atom": -0.159, "energy_above_hull_meV_per_atom": 94, "cohesive_energy_eV_per_atom": 1.52, "band_gap_eV": 0.0, "states_at_fermi_level_per_eV_per_atom": 0.09, "unenhanced_sommerfeld_coefficient_mJ_per_K2_per_mol_of_atoms": 0.21, "density_g_per_cm3": 7.8, "volume_Å3_per_atom": 34.9, "magnetic_order": "none", "formation_energy_with_spin_orbit_eV_per_atom": -0.149, "band_gap_with_spin_orbit_eV": 0.0, "states_at_fermi_level_with_spin_orbit_per_eV_per_atom": 0.09, "dimensions_of_bonding": 3, "is_polar": true, "nearest_neighbours_Å": {"Hg–Te": 2.71, "Hg–I": 3.27}, "neighbours": {"Hg1": "2 Te at 2.71 Å (161° apart) and 2 I at 3.28 Å [HgTe₂I₂, with angles of 88, 96, 98 and 161°]", "Hg2": "2 Te at 2.91 and 2.93 Å (161° apart) and 4 I (1 at 3.27, 2 at 3.61 and 1 at 3.65 Å)", "Te": "4 Hg (2 at 2.71, 1 at 2.91 and 1 at 2.93 Å)", "I": "6 Hg at 3.27 to 3.65 Å"}, "shortest_distances_of_other_pairs_Å": {"Hg–Hg": 3.52}, "lowest_mixture_of_other_formulas": [{"formula": "Hg3Te2I2", "space_group": "C2/c", "share_of_atoms": 0.875, "formation_energy_eV_per_atom": -0.29, "structure_is_from": "the Materials Project"}, {"formula": "Hg", "share_of_atoms": 0.125}], "energy_above_that_mixture_meV_per_atom": 94}, "structure": {"cell": {"a": 7.046, "b": 6.917, "c": 11.458}, "sites": [["Hg", "4a", 0, 0, 0], ["Hg", "4b", 0.25, 0.1817, 0.2842], ["Te", "4b", 0.25, 0.2098, 0.5392], ["I", "4b", 0.25, 0.7088, 0.2944]], "relaxed_in": "r²SCAN+rVV10", "before_relaxation": {"source": "a calculated one from the Alexandria database", "space_group": "Ima2", "cell": {"a": 7.534, "b": 7.43, "c": 11.503}, "sites": [["Hg", "4a", 0, 0, 0], ["Hg", "4b", 0.25, 0.1558, 0.3106], ["Te", "4b", 0.25, 0.2439, 0.5625], ["I", "4b", 0.25, 0.7, 0.3229]]}}, "notes_on_the_results": {"notes": ["Through its 2 Te and 2 I, Hg1 shares faces with 2 Hg, edges with 2 Hg, and corners with 6 Hg (Hg–Te/I–Hg 88 to 130°). Through its 2 Te and 4 I, Hg2 shares faces with 2 Hg, edges with 4 Hg, and corners with 12 Hg (Hg–Te/I–Hg 88 to 176°).", "The formation energy is relative to solid Hg, trigonal Te and solid I₂.", "No lower state came from starting with parallel spins. The first, coarse run had moments, which died in the relaxation.", "It has no gap, as the valence and conduction bands overlap, by at least 0.26 eV.", "With spin–orbit coupling it has no gap, as the valence and conduction bands overlap by at least 0.22 eV. Without it there is none, as they overlap by at least 0.26 eV. The two overlaps come from different k-points, so a change in them needn't all be the coupling's."], "on_the_method": {"known_error": "On compounds with a large volume per atom in our tests, it missed measured formation enthalpies by 0.06 eV per atom and volumes by 1.7% on average. Its competing phases and elements may have used any of our builds. Put on one zero, their energies agreed within 0.13 meV per atom in nine of ten, but about one magnetic run in fifty ended in another state."}}, "run_times": {"relaxation_and_ground_state": ["The learned potential PET-MAD, first guess at the structure, which DFT may not use (8 atoms): 22 s on 4 vCPUs (Intel Xeon).", "r²SCAN+rVV10 single point, 5 runs (8 atoms): from 17 s (5×5×5 k-mesh, light settings) to 41 s (5×5×5 k-mesh, spin-polarised, light settings) on 4 vCPUs (Intel Xeon), summing to 2.4 min.", "r²SCAN+rVV10 relaxation, 3 runs (8 atoms): from 18 s (300 k-points, 8 steps) to 83 s (5×5×5 k-mesh, spin-polarised, 9 steps) on 16 vCPUs, summing to 2.7 min.", "r²SCAN+rVV10 single point with band energies, 4 runs (8 atoms, 180 k-points): from 23 s (bands at 30 k-points) to 71 s (bands at 465 k-points) on 16 vCPUs (Intel Xeon), summing to 2.6 min.", "r²SCAN+rVV10 single point with density of states (8 atoms, 75 k-points, 600-point k-mesh for the density of states): 7 s on 16 vCPUs (AMD EPYC).", "r²SCAN+rVV10+SOC single point with density of states (8 atoms, 75 k-points, 600-point k-mesh for the density of states): 22 s on 16 vCPUs (AMD EPYC).", "r²SCAN+rVV10+SOC single point with band energies (8 atoms, 75 k-points, bands at 11 k-points): 22 s on 16 vCPUs (Intel Xeon).", "Together these used 1.8 vCPU-hours."]}}